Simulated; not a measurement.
{"formula": "Ba2RuIrO6", "space_group": "R-3m", "property": "altermagnetism and spin splitting", "method": {"name": "r²SCAN", "program": "dft", "known_error": "Its classing of a given order agreed with a second analysis for all 137 antiferromagnets in our tests, so it is as sure as the calculated order and structure."}, "notes": ["These values belong to the calculated collinear order, which may well not be the real one, and another order would have others.", "The values leave out spin–orbit coupling.", "The remaining notes are on the crystal's structure and ground state.", "The magnetic orders were compared without spin–orbit coupling, which is strong on Ru, and can change which is lowest.", "r²SCAN can choose the wrong magnetic order, or give one to a crystal that really has none."], "caution": "The crystal's structure or ground state is in some doubt; see the notes after the results.", "values": {"is_altermagnet": false, "largest_spin_moment_within_a_sphere_μB": 1.2}, "structure": {"cell": {"a": 5.745, "c": 28.888}, "sites": [["Ba", "6c", 0, 0, 0.1252], ["Ba", "6c", 0, 0, 0.2887], ["Ru", "6c", 0, 0, 0.4097], ["Ir", "3a", 0, 0, 0], ["Ir", "3b", 0, 0, 0.5], ["O", "18h", 0.1544, 0.8456, 0.4539], ["O", "18h", 0.1648, 0.8352, 0.0401]], "relaxed_in": "r²SCAN", "starting_structure": "a calculated one from the Alexandria database"}, "ground_state": {"method": "r²SCAN", "program": "dft", "energy_above_hull_meV_per_atom": 7, "magnetic_order": "antiferromagnetic", "kind_of_order_is_decided_in_this_method": false}, "notes_on_the_results": {"notes": ["In the calculated order, spins are opposed in all of the Ru–Ru pairs at 5.21 Å and in all at 5.52 Å. The real crystal's pattern can be another.", "It isn't an altermagnet, since an inversion takes one spin's atoms to the other's, which makes the two spins' bands the same at every k-point. It isn't ranked against other sorts of order, since a lower state was reached in which they weren't tried.", "The remaining notes are on the crystal's structure and ground state.", "The magnetic order is undecided, since a last start reached a state below the one that is given, and no other orders were tried there.", "Relaxed from bonds that are long and short in turn from ion to ion, which the starting structure's symmetry forbids, the crystal reaches a state with opposed spins that lies 23 meV per Ru below the state that is given, with a gap of about 0.6 eV. That shifts atoms by up to 0.30 Å, and the gain includes any tilts or other moves that come with it. So it would distort, and the values are the undistorted crystal's.", "Without a U, the gap in r²SCAN of a compound with moments on an open d shell can be several times too narrow."]}}